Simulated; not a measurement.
{"formula": "TiNbIrPt", "space_group": "Pmmm", "property": "electric field gradients and quadrupole couplings", "method": {"name": "r²SCAN", "program": "dft", "known_error": "These runs use's own PAW data, which differ from the ground state's."}, "notes": ["The gradients are for atoms at rest. Vzz is the tensor's principal value of largest size. A coupling is the size of eQVzz/h, for the isotope's tabulated quadrupole moment Q (Stone, IAEA, INDC(NDS)-0833, 2021).", "Spin–orbit coupling is left out, which can move the gradients at and beside Ir and Pt. In our tests it moved some heavy elements' by next to nothing, and Bi's in Bi₂Se₃ by over half.", "We haven't compared a gradient at Pt with measurement, so the known error doesn't cover it."], "caution": "Some of these results are doubtful; see the notes after them.", "values": {"sites": {"Ti": {"Vzz_1e21_V_per_m2": -0.7, "asymmetry": 0.82, "isotope": "49Ti", "quadrupole_coupling_size_MHz": 4.17, "highest_NQR_line_MHz": 0.829}, "Nb": {"Vzz_1e21_V_per_m2": -1.8, "asymmetry": 0.72, "isotope": "93Nb", "quadrupole_coupling_size_MHz": 13.9, "highest_NQR_line_MHz": 2.22}, "Ir": {"Vzz_1e21_V_per_m2": 1.83, "asymmetry": 0.32, "Vzz_axis": "along a", "isotope": "191Ir", "quadrupole_coupling_size_MHz": 36.1, "highest_NQR_line_MHz": 18.4}, "Pt": {"Vzz_1e21_V_per_m2": -4.35, "asymmetry": 0.08}}}, "structure": {"cell": {"a": 3.873, "b": 3.949, "c": 4.062}, "sites": [["Ti", "1a", 0, 0, 0], ["Nb", "1g", 0, 0.5, 0.5], ["Ir", "1d", 0.5, 0, 0.5], ["Pt", "1f", 0.5, 0.5, 0]], "relaxed_in": "r²SCAN", "starting_structure": "a calculated one from the Alexandria database"}, "ground_state": {"method": "r²SCAN", "program": "dft", "energy_above_hull_meV_per_atom": 84, "magnetic_order": "none"}, "notes_on_the_results": {"notes": ["By Löwdin's projections in the DFT code, Ir's d orbitals hold 7.97 electrons, and dxy + dx²−y² − (dxz + dyz)/2 − dz² is −0.03, with z along the axis of Vzz. These counts move charge from anions to cations, so they compare only between sites with like neighbours, and to about 0.03 electron. A positive imbalance makes Vzz more positive, but uneven p orbitals, which aren't counted, often outweigh it.", "The gradient at Pt is what is left of large parts that cancel.", "The gradient at Ir is less sure than the known error says.", "At Ti, Nb and Pt, a coarser mesh of k-points may change the gradient by up to a quarter, or by 0.04 × 10²¹ V/m² where it is small.", "Where the asymmetry is near 1, Vzz's sign and axis say little."]}, "run_times": {"this_property": ["r²SCAN single point with electric field gradients (4 atoms, 15,960 k-points): 1.9 min on 4 vCPUs (Intel Xeon).", "r²SCAN single point with electric field gradients on a coarser k-mesh as a check (4 atoms, 6,300 k-points): 45 s on 4 vCPUs (Intel Xeon).", "r²SCAN single point (4 atoms, 3,432 k-points): 39 s on 4 vCPUs (Intel Xeon).", "Together these used 13 vCPU-minutes."]}}